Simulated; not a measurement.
{"formula": "CaZrIr4Si4", "space_group": "P4/mmm", "property": "Mössbauer parameters", "of": {"nucleus": "193Ir"}, "method": {"name": "r²SCAN", "program": "dft", "known_error": "These runs use's own PAW data, which differ from the ground state's."}, "notes": ["Spin–orbit coupling is left out, which can move the gradients at and beside Ir. In our tests it moved some heavy elements' by next to nothing, and Bi's in Bi₂Se₃ by over half.", "Where the asymmetry is near 1, the signs and Vzz's axis say little."], "structure": {"cell": {"a": 4.024, "c": 9.894}, "sites": [["Ca", "1a", 0, 0, 0], ["Zr", "1d", 0.5, 0.5, 0.5], ["Ir", "4i", 0, 0.5, 0.2558], ["Si", "2g", 0, 0, 0.3826], ["Si", "2h", 0.5, 0.5, 0.125]], "relaxed_in": "r²SCAN", "starting_structure": "a calculated one, made by putting other elements into a structure from the Materials Project or the Crystallography Open Database and relaxing it with the learned potential PET-OMat"}, "values": {"sites": {"Ir": {"isomer_shift_mm_per_s": -0.09, "quadrupole_splitting_mm_per_s": 0.37, "Vzz_1e21_V_per_m2": 2.06, "asymmetry": 1.0}}}, "ground_state": {"method": "r²SCAN", "program": "dft", "energy_above_hull_meV_per_atom": 7, "magnetic_order": "none"}, "notes_on_the_results": {"notes": ["The parameters are for atoms at rest. Velocities are for the γ ray of 73 keV. The splitting has the sign of eQVzz, for the ground level's tabulated quadrupole moment Q of +751 mb (Stone, IAEA, INDC(NDS)-0833, 2021).", "At Ir the asymmetry is so near 1 that the quadrupole splitting and Vzz have no sign.", "By Löwdin's projections in the DFT code, Ir's d orbitals hold 8.12 electrons, and dxy + dx²−y² − (dxz + dyz)/2 − dz² is +0.09, with z along the axis of Vzz. These counts move charge from anions to cations, so they compare only between sites with like neighbours, and to about 0.03 electron. A positive imbalance makes Vzz more positive, but uneven p orbitals, which aren't counted, often outweigh it.", "The isomer shift is against Ir metal, from the density at the nucleus by a straight line that is fitted to the measured shifts of 7 sites. So few sites make the known error itself unsure, and five of them are complex ions, which we calculated in salts of our own choice."]}, "run_times": {"this_property": ["r²SCAN single point with electric field gradients (10 atoms, 2,400 k-points): 2.2 min on 4 vCPUs (Intel Xeon).", "r²SCAN single point with electric field gradients on a coarser k-mesh as a check (10 atoms, 1,152 k-points): 22 s on 4 vCPUs (Intel Xeon).", "r²SCAN single point (10 atoms, 576 k-points): 21 s on 4 vCPUs (AMD EPYC).", "Together these used 12 vCPU-minutes."]}}